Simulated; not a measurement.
{"formula": "Mg3ZnO4", "space_group": "Pm-3m", "property": "point defect", "of": {"defect": "Mg vacancy"}, "method": {"name": "HSE06 supercell at one k-point, with the atoms held where r²SCAN left them after a search in PBEsol, and corrected for its size", "program": "VASP 6.6.1, with our DFT code for the band gap and the permittivities, and pydefect 0.10.1 for the correction", "known_error": "This sort of defect wasn't checked systematically, but donors' levels deeper than 0.1 eV were 0.3 eV from measured ones on average, and anion vacancies' 0.5 eV; it binds localised holes less deeply than our study in r²SCAN, by up to 2 eV in the widest gaps."}, "notes": ["At a charge of 0 or above, the vacancy's holes can bond the anions around it in many ways. So further starting structures brought those anions together, or moved one towards the empty site. The most promising new structures, if any, were also relaxed in r²SCAN, and count where it finds them clearly lower. A still lower one isn't ruled out.", "The remaining notes are on the crystal's structure and ground state.", "The gap in r²SCAN is typically 20 to 30% too narrow, by our tests."], "caution": "Some of these results are doubtful; see the notes after them.", "values": {"host_band_gap_eV": 4.2, "stable_charges": null, "transition_levels": [{"charges": "0/-1", "above_valence_band_eV": null, "below_conduction_band_eV": null}, {"charges": "-1/-2", "above_valence_band_eV": null, "below_conduction_band_eV": null}]}, "structure": {"cell": {"a": 4.223}, "sites": [["Mg", "3c", 0, 0.5, 0.5], ["Zn", "1a", 0, 0, 0], ["O", "1b", 0.5, 0.5, 0.5], ["O", "3d", 0.5, 0, 0]], "relaxed_in": "r²SCAN", "starting_structure": "a calculated one from the Materials Project"}, "ground_state": {"method": "r²SCAN", "program": "our DFT code", "energy_above_hull_meV_per_atom": 22, "magnetic_order": "none"}, "notes_on_the_results": {"notes": ["Charges from +2 to −2 were calculated, in a supercell of 96 atoms whose images lie 10.3 Å apart. There, at one mean-value k-point, away from Γ, VASP relaxed 26 defect structures with PBEsol, and then, with r²SCAN, the best at each charge that the defect held. A relaxation stops, often at its first step in the second functional, once it is predicted to gain under 4 meV more in the first or 8 meV in the second, and that gain is counted. One that runs out of steps may have up to 50 meV left. The size correction (after Kumagai and Oba) uses a static permittivity of 12.3.", "VASP then ran HSE06 on two of the defect's structures and on the perfect cell, with the atoms held. Those are the states that were stable in r²SCAN or might become so, and the hybrid hasn't tested any other charge. The valence-band top is the perfect cell's highest level, moved by r²SCAN's step from its k-point to the true top, and the gap of 4.2 eV is HSE06's by our DFT code.", "As the Fermi level rises through the gap, the defect's charge seems to go from 0 to −1, then −2. (0/−1) isn't settled: at a charge of 0, a further hole may well be held like the one before it, but this method can't show by how much. (−1/−2) isn't settled: at a charge of −1, the study in r²SCAN, with self-interaction taken out, traps its hole, and the hybrid binds it less than that study does, and by under 0.6 eV if at all, on a structure from that study. It isn't known whether the defect can turn positive.", "Counting from the valence-band top, the study from r²SCAN's energies, in the same gap, has (0/−1) not settled; (−1/−2) at 0.58 eV. That study's energy at a charge of −1 isn't plain r²SCAN's, whose self-interaction tends to spread a carrier. The trapped hole's energy is taken from its orbital, as calculated in the same structure without that carrier.", "At a charge of −2, its 6 nearest O (at first 2.11 Å away) move about 0.15 Å outwards.", "With self-interaction taken out, the study in r²SCAN traps a hole 0.58 eV from the valence-band top, at a charge of −1. Methods can differ by half an eV or more on such a carrier, even on one structure.", "These further numbers aren't settled. A state at a charge of −1 isn't counted, since a carrier is bound less than in r²SCAN with its self-interaction taken out. If it is counted, then by HSE06's own states, at −1 and −2, (−1/−2) lies 0.09 eV inside the valence band.", "HSE06 often makes so wide a gap too narrow, by a few tenths of an eV or, in the widest, by over 2 eV, so levels may lie further from one edge or both than is given, and one just inside the true gap may be missed."]}, "run_times": {"this_property": ["Our DFT code, r²SCAN single point (8 atoms, 128 k-points): 4 s on 4 vCPUs (AMD EPYC).", "Our DFT code, HSE06 single point with band energies (8 atoms, 5×5×5 k-mesh, bands at 1 k-point): 11 s on 16 vCPUs (AMD EPYC).", "Our DFT code, r²SCAN single point with band energies (8 atoms, 256 k-points, bands at 4 k-points): 3 s on 4 vCPUs (Intel Xeon 6975P-C).", "Our DFT code, r²SCAN DFPT Γ-point phonons, permittivity and Born charges with their ground state (8 atoms, 128 k-points, further k-points of its own for the field's response): 25 s on 4 vCPUs (Intel Xeon 6975P-C).", "pydefect, finite-size charge corrections, 25 runs: 2 to 3 s each on 4 vCPUs, summing to 60 s.", "Its runs, timed or not, include those on the perfect crystal, and the semilocal search for the defect's structures."]}}